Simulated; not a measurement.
{"formula": "VO3", "space_group": "C2/m", "property": "shifts of the vibrations at Γ with pressure", "method": {"name": "harmonic modes at Γ, from force constants by displacements in r²SCAN+rVV10, in cells with 2% less and more volume, with the shape and atoms relaxed, in the same magnetic order", "program": "The DFT code, with our own scripts for the modes and their slopes", "known_error": "We haven't tested a magnet's slopes against measurement, but in 14 insulators without moments, half of 62 measured slopes, all under 10 cm⁻¹ per GPa, were met within 0.4."}, "notes": ["A Grüneisen parameter is −d ln ν/d ln V, and a slope is that times the frequency over the bulk modulus, both at zero pressure and 0 K.", "In our tests, two codes' Grüneisen parameters differed by up to 0.15 for lines above 170 cm⁻¹, and mostly by up to 0.4 for those from 90 to 150, and none under 90 was compared. For a line near 90 cm⁻¹ that pressure softens fast, they were −5.9 and −4.4.", "Polar modes are taken at their transverse frequencies.", "The magnetic order lowers the symmetry, and so splits some lines. Their means are given.", "The cell's angles change too, so the axes' changes needn't add up to the volume's.", "The remaining notes are on the crystal's structure and ground state.", "Where the moments lie on non-metals, the gap in r²SCAN+rVV10 can be far narrower than a hybrid functional's.", "r²SCAN+rVV10 can choose the wrong magnetic order, or give one to a crystal that really has none."], "caution": "Some of these results are doubtful; see the notes after them.", "structure": {"cell": {"a": 11.617, "b": 3.59, "c": 10.472, "beta": 94.16}, "sites": [["V", "4i", 0.0751, 0, 0.1486], ["V", "4i", 0.2161, 0, 0.8491], ["O", "4i", 0.0728, 0, 0.2972], ["O", "4i", 0.0744, 0, 0.9096], ["O", "4i", 0.1948, 0, 0.7008], ["O", "4i", 0.2468, 0, 0.1103], ["O", "4i", 0.3879, 0, 0.8819], ["O", "4i", 0.4518, 0, 0.4746]], "relaxed_in": "r²SCAN+rVV10", "starting_structure": "a calculated one from the Alexandria database"}, "values": {"highest_mode_slope_cm-1_per_GPa": -1.6, "highest_mode_gruneisen_parameter": -0.01, "least_gruneisen_parameter_of_modes_from_50_cm-1": null, "modes": [{"frequency_cm-1": 55, "symmetry": "Bu", "allowed_in": "infrared", "gruneisen_parameter": 6.9, "slope_cm-1_per_GPa": 30.8, "kinetic_energy_and_motion": "O 95%; shifts O₂ groups"}, {"frequency_cm-1": 80, "symmetry": "Au", "allowed_in": "infrared", "gruneisen_parameter": 7.5, "slope_cm-1_per_GPa": 48.0, "kinetic_energy_and_motion": "O 95%; shifts O₂ groups"}, {"frequency_cm-1": 82, "symmetry": "Bg", "allowed_in": "Raman", "gruneisen_parameter": 2.9, "slope_cm-1_per_GPa": 19.0, "kinetic_energy_and_motion": "O 74%, V 26%; turns O₂ groups"}, {"frequency_cm-1": 87, "symmetry": "Bu", "allowed_in": "infrared", "gruneisen_parameter": 4.9, "slope_cm-1_per_GPa": 34.0, "kinetic_energy_and_motion": "O 95%; shifts O₂ groups"}, {"frequency_cm-1": 89, "symmetry": "Bg", "allowed_in": "Raman", "gruneisen_parameter": 3.0, "slope_cm-1_per_GPa": 21.4, "kinetic_energy_and_motion": "O 62%, V 38%"}, {"frequency_cm-1": 90, "symmetry": "Ag", "allowed_in": "Raman", "gruneisen_parameter": null, "slope_cm-1_per_GPa": null, "kinetic_energy_and_motion": "O 92%; turns O₂ groups"}, {"frequency_cm-1": 95, "symmetry": "Ag", "allowed_in": "Raman", "gruneisen_parameter": 1.2, "slope_cm-1_per_GPa": 9.6, "kinetic_energy_and_motion": "V 54%, O 46%"}, {"frequency_cm-1": 102, "symmetry": "Ag", "allowed_in": "Raman", "gruneisen_parameter": 1.4, "slope_cm-1_per_GPa": 11.3, "kinetic_energy_and_motion": "V 57%, O 43%"}, {"frequency_cm-1": 143, "symmetry": "Ag", "allowed_in": "Raman", "gruneisen_parameter": 0.6, "slope_cm-1_per_GPa": 6.8, "kinetic_energy_and_motion": "O 65%, V 35%"}, {"frequency_cm-1": 150, "symmetry": "Bu", "allowed_in": "infrared", "gruneisen_parameter": 0.8, "slope_cm-1_per_GPa": 9.1, "kinetic_energy_and_motion": "O 76%, V 24%"}, {"frequency_cm-1": 156, "symmetry": "Ag", "allowed_in": "Raman", "gruneisen_parameter": 0.4, "slope_cm-1_per_GPa": 4.7, "kinetic_energy_and_motion": "O 65%, V 35%"}, {"frequency_cm-1": 160, "symmetry": "Au", "allowed_in": "infrared", "gruneisen_parameter": 0.4, "slope_cm-1_per_GPa": 5.6, "kinetic_energy_and_motion": "V 62%, O 38%"}, {"frequency_cm-1": 167, "symmetry": "Bg", "allowed_in": "Raman", "gruneisen_parameter": 0.5, "slope_cm-1_per_GPa": 6.3, "kinetic_energy_and_motion": "V 63%, O 37%"}, {"frequency_cm-1": 168, "symmetry": "Bu", "allowed_in": "infrared", "gruneisen_parameter": 0.2, "slope_cm-1_per_GPa": 2.8, "kinetic_energy_and_motion": "O 50%, V 50%"}, {"frequency_cm-1": 241, "symmetry": "Bg", "allowed_in": "Raman", "gruneisen_parameter": 0.13, "slope_cm-1_per_GPa": 2.5, "kinetic_energy_and_motion": "O 100%"}, {"frequency_cm-1": 247, "symmetry": "Au", "allowed_in": "infrared", "gruneisen_parameter": 0.1, "slope_cm-1_per_GPa": 2.0, "kinetic_energy_and_motion": "O 92%"}, {"frequency_cm-1": 249, "symmetry": "Bu", "allowed_in": "infrared", "gruneisen_parameter": 0.19, "slope_cm-1_per_GPa": 3.8, "kinetic_energy_and_motion": "O 97%"}, {"frequency_cm-1": 260, "symmetry": "Ag", "allowed_in": "Raman", "gruneisen_parameter": 0.12, "slope_cm-1_per_GPa": 2.5, "kinetic_energy_and_motion": "O 89%"}, {"frequency_cm-1": 277, "symmetry": "Bg", "allowed_in": "Raman", "gruneisen_parameter": 0.1, "slope_cm-1_per_GPa": 2.2, "kinetic_energy_and_motion": "O 73%, V 27%"}, {"frequency_cm-1": 277, "symmetry": "Au", "allowed_in": "infrared", "gruneisen_parameter": 0.09, "slope_cm-1_per_GPa": 2.1, "kinetic_energy_and_motion": "O 72%, V 28%"}, {"frequency_cm-1": 285, "symmetry": "Au", "allowed_in": "infrared", "gruneisen_parameter": 0.15, "slope_cm-1_per_GPa": 3.5, "kinetic_energy_and_motion": "O 69%, V 31%"}, {"frequency_cm-1": 285, "symmetry": "Bg", "allowed_in": "Raman", "gruneisen_parameter": 0.14, "slope_cm-1_per_GPa": 3.3, "kinetic_energy_and_motion": "O 69%, V 31%"}, {"frequency_cm-1": 306, "symmetry": "Bu", "allowed_in": "infrared", "gruneisen_parameter": 0.23, "slope_cm-1_per_GPa": 5.7, "kinetic_energy_and_motion": "O 86%"}, {"frequency_cm-1": 324, "symmetry": "Ag", "allowed_in": "Raman", "gruneisen_parameter": 0.24, "slope_cm-1_per_GPa": 6.3, "kinetic_energy_and_motion": "O 84%, V 16%"}, {"frequency_cm-1": 380, "symmetry": "Bu", "allowed_in": "infrared", "gruneisen_parameter": 0.05, "slope_cm-1_per_GPa": 1.4, "kinetic_energy_and_motion": "O 71%, V 29%"}, {"frequency_cm-1": 393, "symmetry": "Ag", "allowed_in": "Raman", "gruneisen_parameter": 0.13, "slope_cm-1_per_GPa": 4.0, "kinetic_energy_and_motion": "O 91%"}, {"frequency_cm-1": 402, "symmetry": "Ag", "allowed_in": "Raman", "gruneisen_parameter": 0.01, "slope_cm-1_per_GPa": 0.3, "kinetic_energy_and_motion": "O 77%, V 23%"}, {"frequency_cm-1": 402, "symmetry": "Bu", "allowed_in": "infrared", "gruneisen_parameter": 0.04, "slope_cm-1_per_GPa": 1.3, "kinetic_energy_and_motion": "O 90%"}, {"frequency_cm-1": 437, "symmetry": "Bu", "allowed_in": "infrared", "gruneisen_parameter": 0.06, "slope_cm-1_per_GPa": 2.1, "kinetic_energy_and_motion": "O 56%, V 44%"}, {"frequency_cm-1": 449, "symmetry": "Ag", "allowed_in": "Raman", "gruneisen_parameter": 0.12, "slope_cm-1_per_GPa": 4.5, "kinetic_energy_and_motion": "V 54%, O 46%"}, {"frequency_cm-1": 477, "symmetry": "Bu", "allowed_in": "infrared", "gruneisen_parameter": 0.03, "slope_cm-1_per_GPa": 1.2, "kinetic_energy_and_motion": "O 83%, V 17%"}, {"frequency_cm-1": 482, "symmetry": "Ag", "allowed_in": "Raman", "gruneisen_parameter": 0.02, "slope_cm-1_per_GPa": 0.9, "kinetic_energy_and_motion": "O 97%"}, {"frequency_cm-1": 486, "symmetry": "Au", "allowed_in": "infrared", "gruneisen_parameter": 0.1, "slope_cm-1_per_GPa": 4.0, "kinetic_energy_and_motion": "O 88%"}, {"frequency_cm-1": 494, "symmetry": "Bg", "allowed_in": "Raman", "gruneisen_parameter": 0.13, "slope_cm-1_per_GPa": 5.2, "kinetic_energy_and_motion": "O 89%"}, {"frequency_cm-1": 542, "symmetry": "Bu", "allowed_in": "infrared", "gruneisen_parameter": -0.07, "slope_cm-1_per_GPa": -3.1, "kinetic_energy_and_motion": "O 58%, V 42%"}, {"frequency_cm-1": 544, "symmetry": "Ag", "allowed_in": "Raman", "gruneisen_parameter": -0.04, "slope_cm-1_per_GPa": -1.9, "kinetic_energy_and_motion": "O 59%, V 41%"}, {"frequency_cm-1": 696, "symmetry": "Au", "allowed_in": "infrared", "gruneisen_parameter": 0.01, "slope_cm-1_per_GPa": 0.7, "kinetic_energy_and_motion": "O 98%"}, {"frequency_cm-1": 709, "symmetry": "Bg", "allowed_in": "Raman", "gruneisen_parameter": 0.04, "slope_cm-1_per_GPa": 2.4, "kinetic_energy_and_motion": "O 98%"}, {"frequency_cm-1": 733, "symmetry": "Bu", "allowed_in": "infrared", "gruneisen_parameter": 0.1, "slope_cm-1_per_GPa": 6.0, "kinetic_energy_and_motion": "O 94%; stretches V–O"}, {"frequency_cm-1": 757, "symmetry": "Ag", "allowed_in": "Raman", "gruneisen_parameter": 0.09, "slope_cm-1_per_GPa": 5.7, "kinetic_energy_and_motion": "O 95%; stretches V–O"}, {"frequency_cm-1": 1086, "symmetry": "Bu", "allowed_in": "infrared", "gruneisen_parameter": 0.03, "slope_cm-1_per_GPa": 2.9, "kinetic_energy_and_motion": "O 76%, V 24%; stretches V–O"}, {"frequency_cm-1": 1089, "symmetry": "Ag", "allowed_in": "Raman", "gruneisen_parameter": 0.03, "slope_cm-1_per_GPa": 2.6, "kinetic_energy_and_motion": "O 76%, V 24%; stretches V–O"}, {"frequency_cm-1": 1110, "symmetry": "Bu", "allowed_in": "infrared", "gruneisen_parameter": -0.03, "slope_cm-1_per_GPa": -2.2, "kinetic_energy_and_motion": "O 75%, V 25%; stretches V–O"}, {"frequency_cm-1": 1133, "symmetry": "Ag", "allowed_in": "Raman", "gruneisen_parameter": 0.0, "slope_cm-1_per_GPa": 0.4, "kinetic_energy_and_motion": "O 74%, V 26%; stretches V–O"}, {"frequency_cm-1": 1605, "symmetry": "Ag", "allowed_in": "Raman", "gruneisen_parameter": -0.01, "slope_cm-1_per_GPa": -1.6, "kinetic_energy_and_motion": "O 100%; stretches O–O"}], "bulk_modulus_GPa": 12, "percent_change_of_axes_for_1_percent_of_volume": {"a": 0.02, "b": -0.01, "c": 0.97}}, "ground_state": {"method": "r²SCAN+rVV10", "program": "dft", "energy_above_hull_meV_per_atom": 48, "magnetic_order": "antiferromagnetic"}, "notes_on_the_results": {"notes": ["The line at 90 cm⁻¹ moves too unevenly on the two sides to have a single slope. Squeezing and stretching give Grüneisen parameters of 5.26 and 2.32. Any other figure for such a line is the mean of the two sides', and counts as no value.", "In its harmonic spectrum, by frozen waves, a mode at Γ or on the zone's boundary is too soft, beside the calculation's noise, to be sure of its frequency or that it's real.", "The remaining notes are on the crystal's structure and ground state.", "Learned potentials relaxed some other structures of this formula and put them higher, and DFT didn't calculate them, so one may still be lower."]}, "run_times": {"this_property": ["r²SCAN+rVV10 relaxation in a fixed cell, 11 runs (32 atoms, 90 k-points, spin-polarised): from 61 s (1 step) to 4.1 min (6 steps) on 16 vCPUs (AMD EPYC), summing to 21 min.", "r²SCAN+rVV10 finite-difference Γ-point phonons with their ground state, 3 runs (32 atoms, 90 k-points, spin-polarised): 46 min to 2.9 h each on 16 vCPUs, summing to 5.9 h.", "Together these used 99 vCPU-hours."]}}